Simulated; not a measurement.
{"formula": "KCuZrS3", "space_group": "Cmcm", "property": "lattice thermal conductivity", "of": {"temperature_K": 300}, "method": {"name": "the phonons' Boltzmann equation with three-phonon, four-phonon and isotope scattering, and wave-like tunnelling between branches, on forces from r²SCAN", "program": "The DFT code, phono3py 4.13 and FourPhonon 1.3, with our own scripts for the force constants", "known_error": "In our test of r²SCAN near 300 K on 44 crystals that are bonded in three dimensions, it lay typically 13% above single crystals' measured values and 50% above polycrystals', and one in ten was off by a factor of 2."}, "notes": ["The crystal is taken as perfectly ordered, and any mixing of its elements on one kind of site, as in a solid solution, would usually lower the conductivity, and greatly if their masses differ widely.", "The conductivity is a mean over directions, for the perfect lattice as it is at 0 K, whether or not that survives to this temperature.", "The force constants were fitted to the forces in 118 randomly displaced supercells, with Born charges found by perturbation theory with r²SCAN.", "The strongest bonds set the cubic forces' share, which says little of a loosely held atom.", "The carriers' medians are weighted by the heat that each mode carries, and that of the free path needn't be the product of the other two. These medians follow whichever modes still carry the heat, so more scattering can raise them.", "The carriers' speed along a direction is only its part that way, and the figures that name no direction are of the mean.", "Branches are counted from the lowest at each wavevector.", "The phonons' mesh has 750 wavevectors, and a listed mode's share of the heat is that of all its equivalent wavevectors together. The modes nearest Γ also stand for the longer waves that the mesh misses, so their shares, and those of the lowest frequencies, depend on the mesh. The four-phonon rates are sampled at random, so the lifetime and share of a mode that is scattered mostly that way can be far off.", "Tunnelling between branches is in the conductivity, and is left out of the shares of the heat and of the medians.", "An element's sites are numbered in the order in which the structure lists them.", "Wavevectors q are in the reciprocal axes of the conventional cell. After ≡ comes the shortest equivalent one.", "The remaining notes are on the crystal's structure and ground state.", "r²SCAN puts Cu's and Ag's filled d levels too high, so such a compound's gap is typically 0.6 to 1.1 eV too narrow, and can close."], "values": {"conductivity_W_per_m_K": 2.6, "conductivity_by_axis_W_per_m_K": {"a": 4.1, "b": 0.83, "c": 2.9}, "isotopically_pure_conductivity_W_per_m_K": 2.6, "conductivity_in_100_nm_grains_W_per_m_K": 2.1, "conductivity_by_axis_within_one_100_nm_grain_W_per_m_K": {"a": 3.3, "b": 0.62, "c": 2.4}, "frequency_below_which_heat_is_carried_in_100_nm_grains_cm-1": {"50%": 69, "90%": 167}, "percent_of_heat_by_the_lowest_three_branches_in_100_nm_grains": 49, "lattice_thermal_diffusivity_mm2_per_s": 1.5, "isochoric_heat_capacity_MJ_per_m3_K": 1.77, "heat_carriers": {"median_free_path_nm": 12, "median_speed_km_per_s": 2.6, "median_lifetime_ps": 5.5, "percent_of_heat_capacity_that_carries_half_the_heat": 2.2}, "heat_carriers_along_the_best_direction": {"median_speed_km_per_s": 2.5, "median_lifetime_ps": 5.3, "percent_of_heat_capacity_that_carries_half_the_heat": 1.6}, "heat_carriers_along_the_worst_direction": {"median_speed_km_per_s": 1.7, "median_lifetime_ps": 12, "percent_of_heat_capacity_that_carries_half_the_heat": 0.19}, "frequency_below_which_heat_is_carried_cm-1": {"50%": 61, "90%": 158}, "percent_of_heat_by_frequency_cm-1": {"0 to 25": 10, "25 to 50": 28, "50 to 75": 23, "75 to 100": 13, "100 to 125": 10, "125 to 150": 3, "150 to 175": 4, "175 to 200": 2, "200 to 225": 1, "over 225": 4}, "percent_of_heat_by_branch": {"1": 14, "2": 19, "3": 24, "4": 7, "5": 3, "6": 1, "7 to 36": 32}, "modes_that_carry_the_most_heat": [{"branch": 3, "at": "q = (1/15, 0, 0)", "equivalent_wavevectors": 2, "frequency_cm-1": 34, "speed_km_per_s": 5.4, "lifetime_ps": 36, "percent_of_heat": 3.5}, {"branch": 3, "at": "q = (1/15, 1/5, 0)", "equivalent_wavevectors": 4, "frequency_cm-1": 37, "speed_km_per_s": 5.0, "lifetime_ps": 17, "percent_of_heat": 2.4}, {"branch": 3, "at": "q = (0, 1/5, 0)", "equivalent_wavevectors": 2, "frequency_cm-1": 17, "speed_km_per_s": 3.6, "lifetime_ps": 51, "percent_of_heat": 1.6}, {"branch": 3, "at": "q = (1/15, 1/5, 1/5)", "equivalent_wavevectors": 8, "frequency_cm-1": 50, "speed_km_per_s": 4.5, "lifetime_ps": 7.1, "percent_of_heat": 1.6}, {"branch": 2, "at": "q = (1/15, 1/5, 1/5)", "equivalent_wavevectors": 8, "frequency_cm-1": 36, "speed_km_per_s": 3.4, "lifetime_ps": 11, "percent_of_heat": 1.4}, {"branch": 2, "at": "q = (1/15, 0, 0)", "equivalent_wavevectors": 2, "frequency_cm-1": 18, "speed_km_per_s": 3.0, "lifetime_ps": 46, "percent_of_heat": 1.4}, {"branch": 2, "at": "q = (0, 0, 1/5)", "equivalent_wavevectors": 2, "frequency_cm-1": 21, "speed_km_per_s": 3.0, "lifetime_ps": 39, "percent_of_heat": 1.4}, {"branch": 3, "at": "q = (0, 1/5, 1/5)", "equivalent_wavevectors": 4, "frequency_cm-1": 43, "speed_km_per_s": 5.3, "lifetime_ps": 8.0, "percent_of_heat": 1.4}], "heat_capacity_weighted_anharmonic_linewidth_percent_of_frequency": 3.4, "cubic_forces_at_classical_thermal_displacements_percent_of_harmonic": 22, "four_phonon_percent_of_heat_carrying_phonons_scattering": 17, "tunnelling_percent_of_conductivity": 8}, "structure": {"cell": {"a": 3.753, "b": 14.108, "c": 9.807}, "sites": [["K", "4c", 0, 0.2557, 0.25], ["Cu", "4c", 0, 0.5342, 0.25], ["Zr", "4a", 0, 0, 0], ["S", "4c", 0, 0.9368, 0.25], ["S", "8f", 0, 0.379, 0.5544]], "relaxed_in": "r²SCAN", "starting_structure": "a calculated one from the Materials Project"}, "ground_state": {"method": "r²SCAN", "program": "dft", "energy_above_hull_meV_per_atom": 0, "magnetic_order": "none"}, "notes_on_the_results": {"notes": ["The conductivity would be 22% higher without four-phonon scattering, and 2% lower in the relaxation-time approximation.", "Our own correction for the longest sound waves, which phono3py's mesh samples poorly, gives 9% of the conductivity.", "The grains' walls are taken to scatter every phonon. The conductivity in grains includes 0.21 W/(m K) of tunnelling, which was calculated again with the walls' scattering added to the modes' widths. The values by axis within one grain include tunnelling.", "Tunnelling isn't calculated again for the mean values without four-phonon scattering and with one isotope of each element, but is held at 0.20 W/(m K).", "By the fitted force constants, the lowest optical mode at Γ is 64 cm⁻¹, with 48% of its kinetic energy on Zr, 39% on K and 12% on S (10% on S2); and the lowest mode of the waves that double the cell, at the zone-boundary point q = (1, 0, 0) ≡ (0, 1, 0), is 23 cm⁻¹, moving the atoms mostly along c, with 46% of its kinetic energy on Zr, 31% on S (19% on S2 and 12% on S1) and 20% on Cu. Under 40 cm⁻¹ the fit can be off by tens of cm⁻¹, and can hide a weak instability. A mode can be low because its atoms are heavy, so these shares needn't show which atom is held most loosely.", "A separate calculation of its harmonic spectrum, by frozen waves, found no imaginary mode at its own wavevectors."]}, "run_times": {"this_property": ["Drawing of randomly displaced supercells: 2 s on 4 vCPUs (AMD EPYC).", "r²SCAN single point, 104 runs: from 6 s (36 atoms, 12 k-points) to 39 s (60 atoms, 24 k-points) on 16 vCPUs (AMD EPYC), summing to 23 min.", "r²SCAN single point, 18 runs: from 16 s to 21 s (both of those: 36 atoms, 2×2×2 k-mesh) on 4 vCPUs (AMD EPYC), summing to 5.7 min.", "r²SCAN DFPT permittivity and Born charges with their ground state (12 atoms, 120 k-points, 675-point k-mesh for the density and further k-points of its own for the field's response): 1.8 min on 16 vCPUs (AMD EPYC).", "phono3py and FourPhonon, phonon Boltzmann transport with three-phonon scattering and randomly sampled four-phonon processes, after a fit of force constants to given forces (12 atoms, 750 three-phonon q-points): 4.1 min on 16 vCPUs (AMD EPYC).", "Together these used 8.2 vCPU-hours."]}}